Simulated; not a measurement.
{"material": "amorphous Ge₂₈Se₄₉S₂₃", "nominal_atomic_percent": {"Ge": 28.0, "S": 23.0, "Se": 49.0}, "how_its_cells_were_made": "A learned potential (a NEP) cooled 6 melts of about 100 atoms (starting temperature 1200 K) at 0.7 K/ps, under 0.3 GPa, and another, PET-MAD, annealed them. VASP, in r²SCAN+rVV10 without spin, then relaxed each glass's atoms and volume at 0 K. The melts were cooled under a load, which was chosen to bring six trial glasses near their measured densities. So fast a quench leaves more disorder than a real glass has, and the composition may really crystallise or unmix.", "cell": "Number 5 of 6. One cell's values scatter about the glass's.", "atoms_in_the_cell": {"Ge": 28, "S": 23, "Se": 49}, "structure": {"method": "A learned potential's quench, last relaxed in r²SCAN+rVV10 by our DFT code.", "cubic_cell_side_angstrom": 14.214, "positions_angstrom": {"Ge": [[11.99, 11.16, 0.02], [11.02, 5.22, 10.56], [1.69, 7.01, 9.79], [4.49, 13.71, 12.4], [6.63, 4.56, 13.94], [12.45, 11.83, 10.86], [4.54, 8.25, 8.08], [9.64, 9.1, 4.18], [12.88, 8.7, 2.61], [2.97, 0.43, 9.4], [9.21, 10.83, 12.42], [4.31, 10.26, 13.51], [10.07, 7.03, 7.15], [10.7, 1.18, 3.8], [2.52, 4.4, 8.42], [6.35, 1.22, 9.64], [3.62, 3.81, 1.44], [6.71, 8.1, 12.88], [0.72, 5.87, 1.09], [3.17, 0.42, 2.03], [13.87, 1.7, 7.19], [0.08, 12.83, 8.63], [13.54, 5.8, 12.03], [4.96, 10.05, 5.65], [2.24, 11.29, 3.77], [5.97, 4.74, 8.45], [9.11, 12.97, 4.3], [11.85, 3.69, 6.19]], "S": [[13.59, 11.17, 12.65], [9.44, 3.68, 10.41], [2.28, 12.62, 8.89], [0.61, 4.63, 13.45], [3.83, 11.95, 5.18], [8.15, 6.23, 6.28], [13.11, 4.46, 10.3], [7.84, 2.71, 14.19], [5.94, 6.86, 9.16], [8.84, 0.42, 2.8], [10.25, 11.68, 10.61], [2.84, 8.87, 9.4], [13.97, 3.13, 5.52], [6.32, 10.07, 3.91], [6.16, 10.88, 0.42], [2.77, 9.62, 2.38], [10.85, 7.76, 2.82], [14.04, 4.97, 2.94], [4.47, 8.17, 12.73], [3.03, 0.99, 11.55], [11.01, 13.68, 5.22], [0.23, 7.73, 11.29], [4.82, 0.44, 8.2]], "Se": [[3.87, 7.94, 5.83], [8.7, 12.59, 13.97], [10.41, 9.3, 6.43], [1.85, 2.22, 1.24], [7.53, 9.65, 11.25], [4.93, 13.96, 0.52], [13.15, 14.06, 10.29], [2.26, 10.53, 0.43], [7.41, 8.17, 4.13], [4.47, 3.76, 13.43], [7.3, 12.87, 5.88], [12.04, 6.03, 6.27], [4.27, 4.12, 6.89], [13.82, 7.88, 0.57], [0.42, 10.53, 5.18], [1.0, 6.03, 7.7], [7.01, 8.87, 0.88], [2.94, 6.08, 1.88], [5.82, 3.4, 10.4], [2.95, 5.16, 10.6], [8.42, 13.04, 7.91], [1.31, 2.26, 8.99], [12.58, 1.62, 2.4], [12.2, 3.96, 2.26], [1.38, 13.24, 2.73], [8.38, 4.85, 2.9], [5.8, 10.24, 7.86], [9.45, 11.09, 2.92], [9.66, 3.67, 0.74], [11.32, 6.19, 12.7], [10.54, 9.39, 13.72], [10.21, 1.84, 11.49], [10.19, 7.21, 9.51], [13.03, 11.02, 2.16], [6.5, 5.73, 1.79], [11.79, 2.26, 8.11], [7.61, 6.01, 12.29], [6.71, 14.15, 11.58], [9.96, 3.16, 4.86], [10.95, 13.29, 13.95], [13.35, 10.71, 8.93], [7.97, 4.25, 7.25], [8.43, 1.11, 8.47], [4.36, 1.16, 3.91], [0.08, 8.33, 4.5], [3.78, 11.58, 11.63], [0.01, 13.74, 6.43], [5.32, 3.15, 2.97], [11.37, 2.52, 13.31]]}}, "density": {"method": "The volume that VASP's r²SCAN+rVV10 gave after the learned potential's quench.", "known_error": "It was about 4% under the measured density in 32 chalcogenide glasses and films.", "g_per_cm3": 3.84}, "thermal_conductivity": {"method": "Calculated by the harmonic theory of Allen and Feldman, in r²SCAN+rVV10 without spin, by our plane-wave PAW DFT code. That relaxed the cell's atoms again at its volume, to 0.003 eV/Å, and found its force constants by perturbation theory, at 300 eV and Γ. They were interpolated to 4×4×4 wavevectors, with the long-ranged forces of the Born charges. A mode's diffusivity sums its couplings to the others by the heat flux, and we gave that sum's delta function a Gaussian's standard deviation of 0.47 meV, which is four spacings of the lower half of the modes. The modes have Bose–Einstein statistics, and the structure is frozen at every temperature. Anharmonicity, the long free paths of sound waves, any electrons' heat and a film's interfaces are left out.", "known_error": "It usually reads low, and it failed its check on changes. For about 35 chalcogenide glasses and films at room temperature, it gave a median of about 0.75 of the measured value, and 0.6 to 1.15 for eight in ten. Most bulk selenides read about 0.7, as did Ge₂Sb₂Te₅, the best-measured film, while one laboratory's films and two Te-rich glasses mostly read high. It followed the changes among bulk Ge–Ga–Se glasses, but among like tellurides it did worse than assuming none. Other temperatures are unchecked, and many such glasses soften or crystallise below 600 K.", "at_300_k_w_per_m_k": 0.17, "along_x_y_and_z_at_300_k_w_per_m_k": [0.183, 0.17, 0.156], "by_temperature_w_per_m_k": {"100 K": 0.149, "150 K": 0.16, "200 K": 0.166, "250 K": 0.168, "300 K": 0.17, "400 K": 0.172, "500 K": 0.172, "600 K": 0.173}}, "dielectric_response": {"method": "Perturbation theory in r²SCAN+rVV10 by our DFT code, on one shifted k-point, with the ions' part from the harmonic modes at Γ. One soft mode can dominate that part in a cell.", "known_error": "These weren't checked against measurements, and defect levels in a quenched cell's gap can inflate them. In 99 chalcogenide cells the electronic constant was a median 6% above that of a method in VASP, and the static one 9%.", "electronic_dielectric_constant": 6.22, "static_dielectric_constant": 8.95, "mean_born_charges_e": {"Ge": 2.53, "S": -1.34, "Se": -0.82}}, "run_times": ["r²SCAN+rVV10 relaxation, perturbation theory with a field and Allen–Feldman sums in our DFT code (100 atoms): 783 s on 16 vCPUs (AMD EPYC)."]}